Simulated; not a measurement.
{"conductor": "TiSi2 (C54)", "space_group": "Fddd (70)", "shape": "a free-standing (010) film with both faces ending in Si that, as cut, lies 0.72 Å above the next layer, of Ti", "atoms_in_the_bare_cut's_repeat": "Ti3Si6", "nominal_thickness_nm_at_r²SCAN's_lattice": 0.62, "series": ["The (010) films of TiSi2 (C54) with both faces ending in Si that, as cut, lies 0.72 Å above the next layer, of Ti", "Conductors' bare films of about 0.7 nm in thickness"], "about": "The ballistic conductance counts the channels that are open along the current, with the atoms at rest. It's the most that this perfect periodic structure could pass, with ideal contacts, and isn't a resistivity: a real line conducts far less once it's longer than a mean free path, and roughness can scatter its surface's states most.", "method": "Plane-wave PAW DFT in VASP, in r²SCAN, PBEsol and RPBE, at 450 eV, with the datasets Si and Ti_pv, about 15 Å of vacuum and no dipole correction. The structure is r²SCAN's, and in PBEsol and RPBE it's scaled evenly to that method's own bulk volume, without being relaxed again. The self-consistent run, which gives the work function, has a Gaussian smearing of 0.06 eV, and k-points that span 60 Å or more. In its fixed potential we took the bands and their slopes at 1824 k-points in r²SCAN, on a mesh that is 3 times as fine near the Fermi level. Our own script then continued each level linearly across its cell of that mesh, found the chemical potential at 300 K, and averaged the number of open channels over the electrons' energies. The bulk's values are calculated likewise, along the same direction. The nominal thickness is that of a layer that holds the conductor's atoms at the bulk's mean volume for an atom. The excess energy is at 0 K, over as much of the bulk crystal as its atoms make. 1 fΩ m² is 10⁻¹⁵ Ω m², and one quantum is 77.5 µS.", "structure_found_by": "It's a flat cut through the crystal. It keeps r²SCAN's bulk lattice along its plane, in the shortest repeat. PBEsol relaxed all its atoms, both as cut and from a shaken start with no symmetry. The shaken one ended 0.072 eV lower, and r²SCAN then relaxed that. Longer repeats and other packings weren't searched, so it needn't be the lowest form, and a real film might reconstruct or break up. r²SCAN's relaxation has 0.1 eV of smearing, and k-points that span 40 Å or more. With those it also tried a start with parallel moments and one with mixed signs. No moment of 0.1 μB stayed that lowers the cell by 3 meV, so the final runs start with no spin.", "tests": "Our sums gave free electrons' exact conductance within 1% in one, two and three dimensions, but they can miscount at a node or a small gap, usually upwards, unless the mesh there is very fine. Several metals' bulk conductances are within about 1% of those that a second code, our DFT code, gave by another method, and CoSi's and CuAl2's within 3%. A finer mesh moved most tested bulks' by at most about 1%. In seven films, of Cu, Ru, Mo, NiAl, MoP, CoSi and NbAs, a cutoff of 600 eV, 5 Å more vacuum, denser k-points or a finer mesh for the bands moved r²SCAN's conductance by at most 1.1%, its excess energy by 0.4% and its work function by 0.03 eV (0.7%). ", "lab_check": "The conductance hasn't been checked against measurements. The work functions missed our check, on 24 clean faces of ten elements, in films of 1.5 nm or more, against Derry, Kern and Worth's recommended values (as arXiv:1902.07811 quotes them). On average r²SCAN's were 0.28 eV (5.9%) off, PBEsol's 0.20 eV (4.2%) and RPBE's 0.41 eV (8.7%), mostly too low, where our mark was 5%. Their changes between faces were 38 to 43% off, against a mark of 35%, though about 89% had the right sign.", "results": {"r²SCAN": {"ballistic_conductance_along": {"[100]": {"in_quanta_of_2e2_over_h_per_nm_of_width": 4.09, "per_area_of_the_cross_section_per_fOhm_m2": 0.514, "the_bulk's_per_fOhm_m2": 0.669, "over_the_bulk's": 0.767, "quanta_with_the_chemical_potential_shifted_by_eV": {"-0.2": 2.98, "-0.1": 3.61, "+0.1": 4.43, "+0.2": 3.51}, "conductivity_over_the_bulk's_if_all_states_had_one_lifetime": 0.494}, "[10-1]": {"in_quanta_of_2e2_over_h_per_nm_of_width": 3.81, "per_area_of_the_cross_section_per_fOhm_m2": 0.478, "the_bulk's_per_fOhm_m2": 0.583, "over_the_bulk's": 0.82, "quanta_with_the_chemical_potential_shifted_by_eV": {"-0.2": 3.01, "-0.1": 3.57, "+0.1": 3.93, "+0.2": 3.25}, "conductivity_over_the_bulk's_if_all_states_had_one_lifetime": 0.463}}, "density_of_states_at_the_chemical_potential_per_eV_and_atom_of_the_conductor": 0.532, "the_bulk's_density_of_states": 0.356, "work_function_eV": 4.6, "excess_energy_eV_per_atom": 0.524, "excess_energy_per_nominal_surface_J_m2": 1.86}, "PBEsol": {"lengths_scaled_by": 0.9958, "ballistic_conductance_along": {"[100]": {"in_quanta_of_2e2_over_h_per_nm_of_width": 4.05, "per_area_of_the_cross_section_per_fOhm_m2": 0.51, "the_bulk's_per_fOhm_m2": 0.672, "over_the_bulk's": 0.759, "quanta_with_the_chemical_potential_shifted_by_eV": {"-0.2": 3.1, "-0.1": 3.66, "+0.1": 4.46, "+0.2": 4.21}, "conductivity_over_the_bulk's_if_all_states_had_one_lifetime": 0.471}, "[10-1]": {"in_quanta_of_2e2_over_h_per_nm_of_width": 3.71, "per_area_of_the_cross_section_per_fOhm_m2": 0.467, "the_bulk's_per_fOhm_m2": 0.586, "over_the_bulk's": 0.797, "quanta_with_the_chemical_potential_shifted_by_eV": {"-0.2": 2.87, "-0.1": 3.44, "+0.1": 4.15, "+0.2": 3.62}, "conductivity_over_the_bulk's_if_all_states_had_one_lifetime": 0.44}}, "density_of_states_at_the_chemical_potential_per_eV_and_atom_of_the_conductor": 0.609, "the_bulk's_density_of_states": 0.38, "work_function_eV": 4.58, "excess_energy_eV_per_atom": 0.596, "excess_energy_per_nominal_surface_J_m2": 2.13}, "RPBE": {"lengths_scaled_by": 1.0101, "ballistic_conductance_along": {"[100]": {"in_quanta_of_2e2_over_h_per_nm_of_width": 4.04, "per_area_of_the_cross_section_per_fOhm_m2": 0.501, "the_bulk's_per_fOhm_m2": 0.661, "over_the_bulk's": 0.758, "quanta_with_the_chemical_potential_shifted_by_eV": {"-0.2": 3.08, "-0.1": 3.55, "+0.1": 4.35, "+0.2": 3.77}, "conductivity_over_the_bulk's_if_all_states_had_one_lifetime": 0.483}, "[10-1]": {"in_quanta_of_2e2_over_h_per_nm_of_width": 3.72, "per_area_of_the_cross_section_per_fOhm_m2": 0.462, "the_bulk's_per_fOhm_m2": 0.576, "over_the_bulk's": 0.803, "quanta_with_the_chemical_potential_shifted_by_eV": {"-0.2": 2.91, "-0.1": 3.48, "+0.1": 3.96, "+0.2": 3.35}, "conductivity_over_the_bulk's_if_all_states_had_one_lifetime": 0.458}}, "density_of_states_at_the_chemical_potential_per_eV_and_atom_of_the_conductor": 0.602, "the_bulk's_density_of_states": 0.397, "work_function_eV": 4.41, "excess_energy_eV_per_atom": 0.474, "excess_energy_per_nominal_surface_J_m2": 1.64}}, "agreement_on_the_conductance_per_area": {"[100]": {"range_across_methods_as_percent_of_their_mean": 2, "it_is": "below the bulk's in every method"}, "[10-1]": {"range_across_methods_as_percent_of_their_mean": 3, "it_is": "below the bulk's in every method"}}, "inside_the_film": {"about": "In r²SCAN. The shares of the conductance along [100] weigh each state by its projections on the atoms' spheres, which favour d orbitals.", "layers": 9, "spacings_of_the_top_layers_in_the_bulk_and_here_A": [[0.72, 0.686], [0.72, 0.594], [0.618, 0.43]], "percent_of_the_conductance_by_layer_from_the_top": [["Si", 3.9], ["Ti", 29.6], ["Si", 3.4], ["Si", 2.8], ["Ti", 20.4], ["Si", 2.8], ["Si", 3.4], ["Ti", 29.6], ["Si", 3.9]]}, "structure_in_r²SCAN": {"repeat_A": [[4.7813, 0.0, 0.0], [2.3906, 4.2622, 0.0]], "currents'_directions": {"[100]": [1.0, 0.0, 0.0], "[10-1]": [0.489, 0.872, 0.0]}, "atoms_A": [["Si", -0.904, 2.487, 7.677], ["Ti", 2.294, 4.374, 8.359], ["Si", 1.206, 2.162, 8.951], ["Si", -0.094, 4.259, 9.382], ["Ti", -1.294, 2.138, 10.275], ["Si", 2.296, 4.279, 11.16], ["Si", 1.206, 2.116, 11.59], ["Ti", -0.096, 4.166, 12.184], ["Si", -0.893, 1.784, 12.87]]}, "run_times": ["r²SCAN relaxation of a bulk crystal, in VASP, 2 runs (6 atoms): 101 to 345 s each on 16 vCPUs (AMD EPYC).", "r²SCAN bands of a bulk crystal, in VASP (6 atoms): 865 s on 32 vCPUs (AMD EPYC).", "PBEsol relaxation of a bulk crystal, in VASP, 2 runs (6 atoms): 52 to 232 s each on 16 vCPUs (AMD EPYC).", "PBEsol bands of a bulk crystal, in VASP (6 atoms): 338 s on 32 vCPUs (Intel Xeon).", "RPBE relaxation of a bulk crystal, in VASP, 2 runs (6 atoms): 48 to 154 s each on 16 vCPUs (AMD EPYC).", "RPBE bands of a bulk crystal, in VASP (6 atoms): 447 s on 32 vCPUs (AMD EPYC).", "PBEsol relaxation of a film, in VASP, 2 runs (9 atoms): 197 to 860 s each on 16 vCPUs (AMD EPYC).", "r²SCAN relaxation of a film, in VASP (9 atoms): 1,141 s on 16 vCPUs (Intel Xeon).", "r²SCAN single point of a film, in VASP, 2 runs (9 atoms): 494 to 958 s each on 16 vCPUs (AMD EPYC).", "r²SCAN bands of a film, in VASP (9 atoms): 15,555 s on 16 vCPUs (Intel Xeon).", "r²SCAN single point of a bulk crystal, in VASP (6 atoms): 340 s on 16 vCPUs (Intel Xeon).", "PBEsol bands of a film, in VASP (9 atoms): 4,095 s on 16 vCPUs (AMD EPYC).", "PBEsol single point of a bulk crystal, in VASP (6 atoms): 124 s on 16 vCPUs (AMD EPYC).", "RPBE bands of a film, in VASP (9 atoms): 2,916 s on 16 vCPUs (AMD EPYC).", "RPBE single point of a bulk crystal, in VASP (6 atoms): 113 s on 16 vCPUs (AMD EPYC)."]}